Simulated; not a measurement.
{"material": "amorphous SiO₂/largely crystalline HfO₂ with an oxide layer of 75% Tm and 25% In", "family": "dipole layers between amorphous silica and largely crystalline hafnia", "design": {"dopant": "Tm", "codopant": "In", "share": 25}, "added_cations_1e14_per_cm2": {"In": 1.81, "Tm": 5.44}, "method": "Learned potentials made this structure. NEP89 quenched the two films, and PET-MAD relaxed them, and then, with every mass set to 25 u, melted the middle of the stack at 5000 K, held it at 3200 K for 4.5 ps, cooled it to 1400 K in 9 ps and then to 100 K, and relaxed it. r²SCAN in our DFT code at 500 eV (PAW, Γ point, dipole correction) then relaxed it for up to 12 steps, towards 0.12 eV/Å. Atoms tagged 0 stayed where the potentials put them, and those tagged 2 moved as one body. The undoped stacks' and crystalline oxides' values were calculated beforehand in our DFT code, with the same PAW files. A threshold shift is the vacuum step of a blank, which is the same stack with a layer of HfO₂, less this stack's. The learned potential is poor for open 4f shells, so it melted Lu in place of Tm, and only the DFT relaxation tells the two apart. There Tm is trivalent, with its 4f electrons held in the core, so their levels are left out of the gap.", "check_against_measurements": "This method missed its check: for six elements, differences between mean shifts were 0.32 V off, where 0.25 was allowed and predicting no change gives 0.44. That supports a large change's direction, and not its size. The other quantities are unchecked. No measured shift was compared for In. No measured shift was compared for Tm.", "limits": "There is no silicon channel, gate metal or fixed charge, and the layer was put at the interface by hand. The potentials have no explicit long-range electrostatics. PET-MAD's energies favour large dipoles more than r²SCAN's do, so it probably exaggerates differences between layers. The slab's free faces can set its gap. The melt's height is fixed by an assumed volume for each oxide, which the added thickness mostly repeats.", "note": "This is one small glass. Its step scatters from glass to glass by 0.6 to 1.2 V, depending on the layer, so only the mean of many is a prediction. A state's shares are as our DFT code divides it among the atoms, and another division would give other shares.", "caution": "Some of these results are doubtful; see the notes after them.", "zero_of_the_shifts": "The blank only adds HfO₂ to HfO₂, which should shift nothing, yet its vacuum step lies 0.26 ± 0.05 V from that of the stack with no layer, for an unknown cause. So the zero of these shifts is unsure by about that much, and those from the blank were mostly more negative than the measured ones. This layer's mean shift is negative from the blank and positive from the stack with no layer, so the calculation doesn't show which way it moves a threshold.", "threshold_shift_of_all_cells_V": {"mean": -0.171, "standard_error": 0.075, "cells": 128, "mean_from_the_stack_with_no_layer": 0.094}, "r2SCAN": {"vacuum_step_hafnia_less_silica_eV": -2.242, "slab_gap_eV": 3.461, "highest_filled_state_shares": {"O": 0.95, "Si": 0.04, "Hf": 0.0, "In": 0.0, "Tm": 0.01}, "lowest_empty_state_shares": {"O": 0.45, "Si": 0.0, "Hf": 0.54, "In": 0.0, "Tm": 0.0}, "threshold_shift_V": 0.452, "largest_force_left_eV_per_angstrom": 0.048, "dopants": {"In": {"effective_coordination_number": 5.15, "oxygen_bond_angstrom": 2.14, "share_of_its_oxygens_on_Si": 0.55, "share_of_its_oxygens_on_Hf": 0.45}, "Tm": {"effective_coordination_number": 5.01, "oxygen_bond_angstrom": 2.192, "share_of_its_oxygens_on_Si": 0.68, "share_of_its_oxygens_on_Hf": 0.36}}, "Si_O_Si_bridges": 39, "oxygens_on_one_Si": 18, "O_O_bonds": 0}, "structure_from_the_learned_potentials": {"cell_angstrom": [10.5, 10.5, 29.0], "elements": "O O Si O Si O Si O O O O Si O Si O O Si O O O O O O Si O O O O Si O O O Si Si Si O O Si O O Si O Si O O Si Si O O Si O Si Si O Si Si O O O O O O O O O O O Si O O Si Si Hf O O Hf O Hf Hf O O O O O O Hf O Hf O O O O O Hf Hf O Hf Hf O O Hf Hf O O Hf Hf Hf O O Hf O Hf O O O O O O Hf Hf O O O Hf O Hf O O O O O O O O O O O O Hf O O O Hf Hf O O In In Tm O O Tm O Tm O O O Tm O O O Tm O Tm", "tags": "11100011000100101010111111001111011110100100110001010000101110011011010122222211221222221121222212211121121121211122221212121121112111112112112111111111111111111111", "positions_angstrom": [[7.459, 3.049, 10.49], [3.381, 5.069, 10.672], [4.307, 5.786, 14.87], [10.055, 2.446, 9.076], [4.059, 4.326, 6.126], [10.076, 6.903, 7.918], [1.473, 7.88, 11.346], [6.69, 0.971, 13.023], [9.13, 8.247, 6.039], [6.52, 6.773, 7.881], [8.006, 0.011, 5.971], [4.288, 8.753, 10.743], [5.602, 4.932, 6.06], [1.937, 6.441, 5.818], [1.215, 7.278, 9.863], [5.473, 0.71, 6.708], [5.285, 7.815, 15.863], [7.048, 4.171, 8.113], [8.432, 6.992, 17.805], [9.766, 10.467, 7.824], [9.256, 0.448, 10.399], [5.418, 8.009, 9.857], [1.611, 1.022, 10.04], [3.129, 0.656, 9.511], [4.199, 1.273, 10.487], [5.838, 6.382, 15.103], [3.003, 5.303, 5.28], [2.064, 6.485, 7.443], [9.955, 10.286, 11.756], [6.369, 5.447, 10.359], [2.046, 3.451, 9.298], [4.253, 5.404, 13.31], [3.913, 1.186, 6.552], [7.408, 6.457, 11.089], [6.491, 3.976, 9.633], [3.395, 9.558, 9.619], [3.094, 7.923, 11.523], [9.46, 9.825, 6.334], [4.944, 3.495, 9.458], [7.665, 1.368, 8.166], [1.809, 9.397, 6.075], [7.937, 7.604, 10.014], [6.841, 5.403, 7.057], [6.835, 9.361, 8.084], [0.67, 9.272, 11.388], [0.934, 2.498, 9.957], [6.793, 7.977, 8.94], [0.389, 10.054, 5.55], [3.007, 0.001, 5.843], [3.324, 4.594, 12.223], [3.948, 2.685, 5.834], [3.495, 4.164, 9.221], [1.074, 7.456, 8.278], [0.328, 6.162, 5.513], [9.141, 1.09, 8.84], [9.542, 6.713, 6.391], [9.91, 4.944, 13.696], [3.537, 4.511, 7.606], [3.557, 3.01, 12.433], [5.867, 1.881, 15.279], [3.72, 7.315, 15.294], [3.166, 1.264, 7.998], [1.465, 8.93, 7.638], [0.505, 3.005, 11.438], [6.801, 7.139, 12.425], [2.218, 7.992, 5.313], [8.847, 9.633, 12.702], [7.036, 2.115, 14.127], [8.254, 5.712, 6.278], [0.155, 0.857, 12.858], [6.946, 0.243, 7.214], [0.78, 5.745, 13.62], [9.778, 8.904, 23.283], [2.774, 2.406, 21.714], [8.023, 4.81, 23.71], [8.026, 0.996, 22.194], [9.772, 2.409, 21.711], [4.525, 0.996, 22.198], [4.116, 0.585, 16.041], [1.092, 8.668, 19.8], [2.774, 7.654, 21.698], [1.026, 10.048, 23.715], [4.504, 1.118, 20.088], [8.029, 10.053, 23.715], [9.776, 5.127, 21.895], [6.276, 8.905, 23.287], [6.274, 10.381, 21.905], [1.027, 6.242, 22.178], [1.873, 4.669, 13.016], [8.157, 6.541, 20.17], [4.522, 10.052, 23.72], [0.628, 5.904, 20.006], [9.781, 7.655, 21.695], [2.776, 3.66, 23.296], [6.275, 3.663, 23.291], [8.023, 2.367, 23.667], [4.18, 5.287, 18.22], [9.774, 3.661, 23.293], [9.777, 10.381, 21.899], [8.445, 3.978, 19.846], [3.048, 2.366, 19.249], [6.454, 7.304, 19.333], [4.527, 2.365, 23.671], [5.705, 0.334, 17.528], [6.068, 10.398, 19.417], [1.026, 0.995, 22.193], [1.862, 7.934, 16.275], [2.814, 6.922, 17.954], [1.025, 7.606, 23.653], [9.976, 7.475, 19.47], [1.026, 4.804, 23.711], [9.159, 8.327, 16.357], [0.38, 8.992, 15.338], [4.731, 8.907, 19.685], [6.276, 5.128, 21.89], [8.028, 7.612, 23.649], [6.271, 2.407, 21.71], [2.777, 5.125, 21.897], [2.964, 8.018, 19.638], [8.026, 6.245, 22.176], [5.485, 7.535, 17.424], [4.527, 4.809, 23.711], [5.633, 9.219, 15.178], [2.775, 8.903, 23.285], [3.198, 1.75, 17.362], [10.417, 3.894, 19.865], [1.021, 2.362, 23.668], [8.14, 4.848, 15.828], [7.485, 1.268, 19.956], [6.316, 5.293, 18.522], [6.278, 7.658, 21.697], [3.307, 0.922, 14.19], [0.27, 7.672, 17.531], [4.649, 3.65, 19.424], [2.456, 4.182, 18.359], [10.204, 4.216, 17.87], [4.529, 7.611, 23.649], [2.994, 9.517, 16.593], [6.646, 3.149, 19.729], [2.775, 10.379, 21.902], [3.794, 4.819, 16.066], [4.409, 6.402, 19.98], [4.526, 6.244, 22.176], [8.197, 4.886, 17.663], [8.419, 1.699, 14.909], [8.165, 7.779, 14.782], [7.414, 1.244, 16.754], [1.723, 2.283, 13.233], [7.855, 5.753, 13.986], [1.079, 2.254, 19.795], [8.861, 10.258, 16.627], [6.918, 9.107, 13.253], [8.616, 5.564, 11.65], [1.402, 4.108, 16.46], [7.229, 2.961, 17.805], [1.278, 6.06, 15.186], [0.944, 2.422, 15.194], [10.243, 0.59, 14.96], [5.067, 9.52, 11.954], [7.482, 9.001, 19.262], [7.292, 3.548, 13.416], [4.666, 1.094, 12.45], [0.906, 7.004, 12.607], [8.908, 3.539, 11.881]]}, "structure_after_r2SCAN": {"cell_angstrom": [10.5, 10.5, 29.0], "elements": "O O Si O Si O Si O O O O Si O Si O O Si O O O O O O Si O O O O Si O O O Si Si Si O O Si O O Si O Si O O Si Si O O Si O Si Si O Si Si O O O O O O O O O O O Si O O Si Si Hf O O Hf O Hf Hf O O O O O O Hf O Hf O O O O O Hf Hf O Hf Hf O O Hf Hf O O Hf Hf Hf O O Hf O Hf O O O O O O Hf Hf O O O Hf O Hf O O O O O O O O O O O O Hf O O O Hf Hf O O In In Tm O O Tm O Tm O O O Tm O O O Tm O Tm", "tags": "11100011000100101010111111001111011110100100110001010000101110011011010122222211221222221121222212211121121121211122221212121121112111112112112111111111111111111111", "positions_angstrom": [[7.443, 3.003, 10.441], [3.381, 5.135, 10.56], [4.374, 5.872, 14.674], [10.055, 2.446, 9.076], [4.059, 4.326, 6.126], [10.076, 6.903, 7.918], [1.502, 7.923, 11.304], [6.846, 0.99, 12.848], [9.13, 8.247, 6.039], [6.52, 6.773, 7.881], [8.006, 0.011, 5.971], [4.301, 8.76, 10.734], [5.602, 4.932, 6.06], [1.937, 6.441, 5.818], [1.226, 7.279, 9.854], [5.473, 0.71, 6.708], [5.279, 7.912, 15.669], [7.048, 4.171, 8.113], [8.426, 7.092, 17.557], [9.766, 10.467, 7.824], [9.252, 0.445, 10.377], [5.433, 8.003, 9.863], [1.611, 1.024, 10.012], [3.123, 0.634, 9.49], [4.199, 1.259, 10.447], [5.882, 6.495, 14.938], [3.003, 5.303, 5.28], [2.064, 6.485, 7.443], [10.012, 10.312, 11.701], [6.364, 5.423, 10.331], [2.062, 3.445, 9.227], [4.366, 5.477, 13.124], [3.913, 1.186, 6.552], [7.442, 6.427, 10.999], [6.477, 3.95, 9.612], [3.393, 9.539, 9.608], [3.117, 7.926, 11.528], [9.46, 9.825, 6.334], [4.935, 3.466, 9.452], [7.665, 1.368, 8.166], [1.809, 9.397, 6.075], [7.976, 7.588, 9.953], [6.841, 5.403, 7.057], [6.835, 9.361, 8.084], [0.757, 9.343, 11.331], [0.967, 2.507, 9.903], [6.793, 7.977, 8.94], [0.389, 10.054, 5.55], [3.007, 0.001, 5.843], [3.385, 4.658, 12.105], [3.948, 2.685, 5.834], [3.505, 4.161, 9.188], [1.074, 7.456, 8.278], [0.328, 6.162, 5.513], [9.141, 1.09, 8.84], [9.542, 6.713, 6.391], [9.969, 4.927, 13.593], [3.537, 4.511, 7.606], [3.629, 3.08, 12.318], [5.856, 1.91, 15.021], [3.74, 7.394, 15.059], [3.166, 1.264, 7.998], [1.465, 8.93, 7.638], [0.601, 3.082, 11.371], [6.852, 7.149, 12.314], [2.218, 7.992, 5.313], [8.956, 9.636, 12.68], [7.087, 2.165, 13.946], [8.254, 5.712, 6.278], [0.161, 0.956, 12.729], [6.946, 0.243, 7.214], [0.803, 5.779, 13.49], [9.767, 9.054, 23.012], [2.763, 2.557, 21.443], [8.012, 4.961, 23.438], [8.016, 1.146, 21.923], [9.762, 2.559, 21.44], [4.514, 1.146, 21.926], [4.128, 0.63, 15.862], [1.095, 8.803, 19.518], [2.764, 7.804, 21.426], [1.015, 10.198, 23.444], [4.525, 1.27, 19.834], [8.018, 10.203, 23.444], [9.766, 5.277, 21.624], [6.266, 9.055, 23.016], [6.264, 10.531, 21.634], [1.017, 6.392, 21.906], [1.962, 4.76, 12.934], [8.152, 6.662, 19.908], [4.512, 10.202, 23.449], [0.604, 6.032, 19.755], [9.77, 7.805, 21.424], [2.766, 3.81, 23.024], [6.265, 3.813, 23.019], [8.013, 2.517, 23.395], [4.163, 5.394, 17.989], [9.764, 3.811, 23.022], [9.767, 10.531, 21.628], [8.41, 4.103, 19.628], [3.029, 2.484, 19.016], [6.435, 7.423, 19.103], [4.516, 2.515, 23.4], [5.718, 0.425, 17.315], [6.086, 10.514, 19.202], [1.015, 1.146, 21.922], [1.878, 8.001, 16.059], [2.792, 6.997, 17.722], [1.015, 7.756, 23.382], [9.968, 7.61, 19.204], [1.016, 4.955, 23.44], [9.186, 8.412, 16.129], [0.42, 9.089, 15.156], [4.73, 9.05, 19.468], [6.265, 5.278, 21.618], [8.018, 7.762, 23.377], [6.26, 2.557, 21.439], [2.767, 5.275, 21.626], [2.968, 8.161, 19.356], [8.016, 6.395, 21.904], [5.435, 7.62, 17.232], [4.517, 4.959, 23.44], [5.645, 9.319, 15.01], [2.765, 9.053, 23.014], [3.204, 1.795, 17.17], [10.381, 4.004, 19.646], [1.011, 2.512, 23.396], [8.125, 4.857, 15.644], [7.5, 1.396, 19.72], [6.299, 5.392, 18.318], [6.267, 7.808, 21.425], [3.295, 0.953, 14.033], [0.278, 7.727, 17.297], [4.607, 3.79, 19.219], [2.445, 4.27, 18.111], [10.172, 4.301, 17.665], [4.519, 7.762, 23.377], [3.048, 9.551, 16.456], [6.601, 3.29, 19.477], [2.765, 10.53, 21.63], [3.854, 4.91, 15.866], [4.395, 6.545, 19.735], [4.516, 6.394, 21.905], [8.181, 4.999, 17.465], [8.462, 1.832, 14.773], [8.18, 7.819, 14.606], [7.424, 1.332, 16.57], [1.788, 2.331, 13.094], [7.902, 5.774, 13.811], [1.058, 2.363, 19.572], [8.848, 10.322, 16.428], [6.985, 9.133, 13.124], [8.65, 5.525, 11.542], [1.36, 4.207, 16.245], [7.184, 3.061, 17.578], [1.281, 6.142, 15.043], [0.981, 2.49, 15.036], [10.269, 0.672, 14.818], [5.088, 9.555, 11.916], [7.485, 9.107, 19.031], [7.292, 3.606, 13.252], [4.762, 1.161, 12.377], [0.858, 7.065, 12.528], [8.958, 3.482, 11.761]]}, "notes_on_the_results": {"known_limit": "Where our DFT code holds a lanthanide's 4f shell in the core, it uses pslibrary's PAW files with an added f projector. That projector was set by agreement with VASP, so a repeat in VASP isn't wholly independent. "}, "run_times": ["melt and quench of 2 cells with the learned potential PET-MAD, 64 runs (164 atoms): 2,062 to 6,628 s each on 4 vCPUs (AMD EPYC, Intel Xeon).", "r²SCAN relaxation in our DFT code, 128 runs (164 atoms): 166 to 1,168 s each on 16 vCPUs (AMD EPYC, Intel Xeon).", "HSE06 single point in our DFT code, 4 runs (164 atoms): 522 to 1,091 s each on 16 vCPUs (AMD EPYC, Intel Xeon)."]}